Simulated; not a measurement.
{"formula": "LaAsO4", "space_group": "I4_1/a", "property": "point defect", "of": {"defect": "Mo on As's site"}, "method": {"name": "r²SCAN supercell at one k-point, searched from several starting structures in PBEsol, corrected for its size, and set against HSE06's band edges", "program": "VASP 6.6.1, with our DFT code for the band edges and the permittivity, and pydefect 0.10.1 for the correction"}, "notes": ["Charges from +1 to −3 were calculated, in a supercell of 60 atoms whose images lie 10.1 Å apart. There, at one mean-value k-point, away from Γ, VASP relaxed 22 defect structures with PBEsol, and then, with r²SCAN, the best at each charge that the defect held. A relaxation stops, often at its first step in the second functional, once it is predicted to gain under 4 meV more in the first or 8 meV in the second, and that gain is counted. One that runs out of steps may have up to 50 meV left. The size correction (after Kumagai and Oba) uses a static permittivity of 12.6 to 15.5 by axis.", "Each charge's spin was chosen at a k-point that splits degenerate levels, and in PBEsol unless another came close there, so a higher one may be the true one. Only the nearest neighbours are listed, so longer bonds may be left out.", "The remaining notes are on the crystal's structure and ground state.", "A real form can lie above another if it is made at high pressure or temperature. DFT can also misrank two forms, as r²SCAN puts rutile above anatase, and hcp Co above bcc.", "The gap in r²SCAN is typically 20 to 30% too narrow, by our tests."], "caution": "Some of these results are doubtful; see the notes after them.", "structure": {"origin_choice": 2, "cell": {"a": 5.189, "c": 11.881}, "sites": [["La", "4a", 0, 0.25, 0.125], ["As", "4b", 0, 0.25, 0.625], ["O", "16f", 0.129, 0.0061, 0.7014]], "relaxed_in": "r²SCAN", "starting_structure": "a calculated one from the Materials Project"}, "values": {"stable_charges": null, "transition_levels": null, "formation_energy_with_fermi_level_at_valence_band_top_eV": null, "formation_energy_with_fermi_level_in_mid_gap_eV": null}, "ground_state": {"method": "r²SCAN", "program": "our DFT code", "energy_above_hull_meV_per_atom": 8, "magnetic_order": "none"}, "notes_on_the_results": {"notes": ["The band edges are HSE06's, by our DFT code, 6.3 eV apart. Aligned by the mean electrostatic potential, HSE06's valence-band top lies 0.80 eV below r²SCAN's, and its conduction-band bottom 0.52 eV above r²SCAN's, whose gap is 4.96 eV with the supercell's settings. Unless it is said below, a deep level stays put while those edges move, so its depth changes by that edge's shift.", "The defect's levels aren't settled, since at a charge of −3 the whole cell rearranged. Started from the same rearrangement, the perfect supercell gains nothing that matters in PBEsol, so the rearrangement is the defect's own, and reaches too far for this cell.", "The study goes on without counting those runs of the defect, so none of the numbers below is settled. That leaves no calculated state at a charge of −3, though one there may be stable. It may lie far lower, so any formation energy below may be far too high, and any charge beyond those that were calculated is a guess. As the Fermi level rises through the gap, the defect's charge goes from +1 to 0, then −1, then −2. (+1/0) lies 4.04 eV above the valence-band top and 2.24 eV below the conduction-band bottom. (0/−1) lies 4.63 eV above the valence-band top and 1.65 eV below the conduction-band bottom. (−1/−2) lies 4.71 eV above the valence-band top and 1.57 eV below the conduction-band bottom. A missing state could only deepen the donor level.", "At a charge of +1, it has 4 O at 1.78 Å, where As had 4 O at 1.70 Å. At a charge of 0, with one unpaired electron and 83% of the atoms' spin on one Mo, it has 4 O at 1.85 Å, where As had 4 O at 1.70 Å. At a charge of −1, it has 5 O at 1.80 to 1.95 Å, where As had 4 O at 1.70 Å, and lies 0.3 Å off the site, and one O atom has moved 1.1 Å towards the defect's site. At a charge of −2, with one unpaired electron and 83% of the atoms' spin on one Mo, it has 5 O at 1.83 to 2.02 Å, where As had 4 O at 1.70 Å, and lies 0.3 Å off the site, and one O atom has moved 1.0 Å towards the defect's site.", "Formation energy, not settled: −0.52 eV with the Fermi level in mid-gap (−3.65 eV at the valence-band top and −2.83 eV at the conduction-band bottom), under the conditions of growth that favour the defect most, with chemical potentials, counted from the elements at 0 K, of −2.14 eV for Mo and −0.08 eV for As, in equilibrium with solid LaAsO₃ from the Materials Project, solid La₆Mo₈O₃₃ and solid La₂MoO₆ from the Materials Project. Where the energy is below zero, the defect would form until it had moved the Fermi level.", "At a charge of 0 the defect can capture a hole from the valence-band top, which frees 4.04 eV. Its luminescence isn't settled, since its levels aren't, so these numbers are only for information. The atoms then move, by 1.8 amu^½ Å in mass-weighted distance, and give 1.18 eV to phonons, so the emission peaks at 2.86 eV. Of that relaxation, 0.43 eV is the correction for the cell's size, mostly for the ions' polarisation beyond it. The motion and its forces are only those within the cell. By the forces that set off that motion, the phonons' mean energy is 86 meV, and so the Huang–Rhys factor is 14. That makes the band 0.75 eV wide at half its height in the cold, and 0.78 eV at 300 K. The two states' parabolas cross 1.7 eV up, which is the classical barrier to capture without light. Any error in HSE06's gap passes into these energies.", "At a charge of −3 at least one starting structure didn't settle, or rearranged the whole cell, and is left out. Where Mo has a partly filled d or f shell, its levels are less sure, since r²SCAN misplaces such a shell. Much of the conduction-band bottom lies on La, whose 4f levels r²SCAN misplaces, so the defect's levels are less sure than usual.", "These further numbers aren't settled. A state at a charge of −3 isn't counted, since the whole cell rearranged. If it is counted, then by r²SCAN's own states, at +1, 0, −1, −2 and −3, (0/−3) lies 1.67 eV below the conduction-band bottom.", "The remaining notes are on the crystal's structure and ground state.", "The crystal lies 8 meV per atom above another structure of this formula, one from the Materials Project in space group P2_1/c."], "on_the_method": {"known_error": "Twenty donors' levels were 0.15 eV from measured ones on average, but the seven deeper than 0.1 eV were 0.4 off and the worst 1.4; formation energies were 0.5 eV off for Schottky and Frenkel pairs, nearly all in halides, and a like calculation of neutral oxygen vacancies was 0.8 eV off."}}, "run_times": {"this_property": ["Our DFT code, r²SCAN single point (12 atoms, 75 k-points): 8 s on 4 vCPUs (Intel Xeon).", "Our DFT code, HSE06 single point with band energies (12 atoms, 32 k-points, bands at 4 k-points): 36 s on 16 vCPUs (Intel Xeon).", "Our DFT code, r²SCAN single point with band energies (12 atoms, 128 k-points, bands at 4 k-points): 7 s on 4 vCPUs (Intel Xeon).", "Our DFT code, r²SCAN DFPT Γ-point phonons, permittivity and Born charges with their ground state (12 atoms, 75 k-points, further k-points of its own for the field's response): 13 s on 16 vCPUs (AMD EPYC).", "pydefect, finite-size charge corrections, 26 runs: 2 to 3 s each on 4 vCPUs, summing to 66 s.", "Its runs, timed or not, include those on the perfect crystal, and any on an element, but not those behind its hull of competing phases."]}}